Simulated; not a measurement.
{"formula": "CaGa4Al2", "space_group": "Cmcm", "property": "plasma frequency and Fermi velocity", "method": {"name": "r²SCAN", "program": "The DFT code and BoltzTraP2 26.3.1", "known_error": "In our tests on 28 metals, its plasma frequencies missed the measured ones by 13% in the median and were mostly too high, most of all in the magnets Fe and FeSn, at 1.7 and 2.6 times the measured."}, "notes": ["BoltzTraP2 interpolated the bands from 6112 irreducible k-points. The sums over the Fermi surface are at 300 K, without spin–orbit coupling. The plasma frequency is Drude's, unscreened. All electrons are taken to have one mean free path λ, which isn't calculated. Correlations that make electrons heavier are left out."], "structure": {"cell": {"a": 15.575, "b": 5.919, "c": 6.028}, "sites": [["Ca", "4c", 0, 0.2455, 0.25], ["Ga", "8e", 0.1662, 0, 0], ["Ga", "8g", 0.0785, 0.744, 0.25], ["Al", "8e", 0.3257, 0, 0]], "relaxed_in": "r²SCAN", "starting_structure": "a calculated one from the Alexandria database"}, "values": {"plasma_frequency_eV": 4.61, "rms_fermi_velocity_1e5_m_per_s": 7.35, "resistivity_times_mean_free_path_1e-16_ohm_m2": 18.7, "lowest_plasma_frequency_eV": 2.62, "highest_plasma_frequency_eV": 5.61, "resistivity_times_mean_free_path_along_best_axis_1e-16_ohm_m2": 13.6, "resistivity_times_mean_free_path_along_worst_axis_1e-16_ohm_m2": 45.4}, "ground_state": {"method": "r²SCAN", "program": "dft", "energy_above_hull_meV_per_atom": 44, "magnetic_order": "none"}, "notes_on_the_results": {"notes": ["The plasma frequency is 5.61 eV along c, 5.03 along b and 2.62 along a, with a root mean square of 4.61. On their own k-mesh, these sums have 0.30 states per eV and atom at the Fermi level.", "The resistivity times λ is 13.6 × 10⁻¹⁶ Ω m² along c, 15.3 along b and 45.4 along a, with a harmonic mean of 18.7.", "The remaining notes are on the crystal's structure and ground state.", "The crystal's relaxation began in space group C2/c with 14 atoms in the primitive cell, and ended within 0.03 Å of the higher symmetry of space group Cmcm."]}, "run_times": {"this_property": ["r²SCAN single point with band energies, 14 runs (14 atoms, 160 k-points): from 9 s (bands at 60 k-points) to 75 s (bands at 2,038 k-points) on 16 vCPUs (AMD EPYC), summing to 7.8 min.", "BoltzTraP2, band interpolation and Boltzmann transport, 5 runs (14 atoms, 6 bands): from 12 s (60 irreducible k-points) to 68 s (2,380 irreducible k-points) on 4 vCPUs (AMD EPYC), summing to 2.3 min.", "BoltzTraP2, band interpolation and Boltzmann transport (14 atoms, 6 bands, 6,112 irreducible k-points): 2.0 min on 32 vCPUs (AMD EPYC).", "Together these used 3.3 vCPU-hours."]}}